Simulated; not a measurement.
{"formula": "Zr4RhC2", "space_group": "Cmcm", "property": "orbital make-up of the electronic states", "method": {"name": "r²SCAN, with Löwdin's projections of the states", "program": "our DFT code", "known_error": "In our tests on 61 crystals, our DFT code and VASP agreed within 0.05 eV on a centre and 1 point on a share nine times in ten, but another choice of orbitals often changes a share by 10 to 60% of itself, and typically moves a centre by 0.1 eV, or by 0.3 for an early metal's d and 0.7 for a metal's p."}, "notes": ["Our DFT code projects the states on free atoms' orbitals, made orthogonal by Löwdin's method, and our own script averages over energy, so counts and shares are approximate.", "A shell's centre is the mean energy of the middle 80% of its filled states, over all its element's atoms, and its marks are the means around their 10% and 90% points. Its count includes its share of the bonds, so a formally empty shell has one too.", "Energies are from the Fermi level, and states are counted down to −12 eV, or −17 for Zr 4d and C 2p. A shell may have gaps between its marks, so its centre is a mean and needn't be a level. Weight in a distant band can pull a mark far out, and the centre too.", "Densities of states are of both spins, and are converged to about 5%, except beside narrow peaks and in dips. Those at the Fermi level are averaged over about 0.1 eV, so beside a steep edge they take in its tail.", "The rest of the states lies in shells that aren't named, such as most elements' outer s, or in no orbital, as between the atoms. Most metals' empty p shells aren't projected on, so their neighbours' counts and shares take in part of that weight."], "structure": {"cell": {"a": 3.356, "b": 11.232, "c": 12.048}, "sites": [["Zr", "4a", 0, 0, 0], ["Zr", "4c", 0, 0.4325, 0.25], ["Zr", "8f", 0, 0.269, 0.6083], ["Rh", "4c", 0, 0.1094, 0.25], ["C", "8f", 0, 0.3649, 0.0601]], "relaxed_in": "r²SCAN", "starting_structure": "a calculated one from the Alexandria database"}, "values": {"filled_shells": {"Zr 4d": {"electrons_per_atom": 2.8, "centre_eV": -2.35, "lower_mark_eV": null, "upper_mark_eV": -0.4}, "Rh 4d": {"electrons_per_atom": 8.3, "centre_eV": -2.96, "lower_mark_eV": -3.9, "upper_mark_eV": -1.8}, "C 2p": {"electrons_per_atom": 3.3, "centre_eV": -2.82, "lower_mark_eV": -4.3, "upper_mark_eV": -1.6}}, "states_at_the_fermi_level_per_eV_per_atom": 0.39, "mean_states_per_eV_per_atom_in_ranges_from_the_fermi_level": {"−1.5 to 0 eV": 0.53, "−0.3 to 0 eV": 0.56, "0 to 0.3 eV": 0.44, "0 to 1.5 eV": 0.47}, "shares_at_the_fermi_level_percent": {"Zr 4d": 70, "Rh 4d": 9, "C 2p": 7, "the rest": 15}, "states_at_the_fermi_level_per_eV_per_atom_of_its_element": {"Zr 4d": 0.48, "Rh 4d": 0.23, "C 2p": 0.09}}, "ground_state": {"method": "r²SCAN", "program": "our DFT code", "energy_above_hull_meV_per_atom": 56, "magnetic_order": "none"}, "notes_on_the_results": {"notes": ["Part of Zr 4d lies far down, among the s bands, which pull its lower mark down to −6.2 eV, so that isn't given as a value.", "Within 1.5 eV of the Fermi level the density of states, per eV and atom and averaged over about 0.1 eV, is highest (0.93) at −0.35 eV. It stays above half of that from −0.93 to −0.08 eV. Within 1.5 eV of the Fermi level it is lowest (0.23) at −1.35 eV."]}, "run_times": {"this_property": ["Our DFT code, r²SCAN single point with density of states (14 atoms, 363 k-points, 2,400-point k-mesh for the density of states): 79 s on 16 vCPUs (Intel Xeon)."]}}